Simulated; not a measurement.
{"formula": "FeSi", "space_group": "P2_13", "property": "surface energy and work function", "of": {"face": "(1 1 0)", "terminations": ["Si, with FeSi at 0.57 Å beneath it as cut", "Si, with FeSi at 0.57 Å beneath it as cut"]}, "method": {"name": "r²SCAN on a slab", "program": "dft", "known_error": "In our r²SCAN tests on four faces of Fe and Ni, work functions were 0.25 to 1.0 eV too low, and Fe's mean surface energy matched measurement; other magnets' are untested."}, "notes": ["The slab was started in the crystal's magnetic order, and no other was tried at the face.", "The surface stress is rough: in our test on one face of a metal, it went from 0.8 to 1.9 N/m with the mesh and the thickness.", "The moments are sizes, for each element's outermost atoms, however deep those lie. Each is within a sphere whose radius is about 0.4 of its atom's shortest bond, so a change in that bond at the face changes the value by that alone.", "The cut breaks 35.6 Fe–Si (2.26 to 2.49 Å), 14.2 Fe–Fe (2.64 to 2.74 Å) and 3.6 Si–Si (2.66 Å) bonds per nm², for the two new faces together.", "The slab's two sides end in the same planes, but their atoms may lie differently, so its energy and stress are their means, and any pair of numbers has one for each.", "The slab is bare and stoichiometric. A learned potential (PET-OMat) chose its cut and starting positions, from which r²SCAN relaxed it, with its middle held. A reconstruction may have been missed, and no other thickness was tried.", "The remaining notes are on the crystal's structure and ground state.", "r²SCAN can give a metal moments that are too large, or that the real one lacks, and can choose the wrong order."], "caution": "The crystal's structure or ground state is in some doubt; see the notes after the results.", "values": {"mean_surface_energy_J_per_m2": 2.1, "work_function_eV": [4.9, 5.03], "mean_tensile_surface_stress_averaged_over_directions_N_per_m": 1.9, "outer_atoms_move_out_from_slab_middle_A": [{"Si": 0.12}, {"Si": 0.01}], "moment_within_spheres_of_topmost_atoms_μB": [{"Fe": 2.13}, {"Fe": 2.11}], "their_moment_within_spheres_in_the_crystal_μB": [{"Fe": 1.16}, {"Fe": 1.5}]}, "structure": {"cell": {"a": 4.445}, "sites": [["Fe", "4a", 0.1109, 0.1109, 0.1109], ["Si", "4a", 0.4052, 0.4052, 0.4052]], "relaxed_in": "r²SCAN", "starting_structure": "a calculated one from the Materials Project", "slab": {"atoms": 64, "thickness_A": 12.5, "surface_cell": {"a": 6.25, "b": 9.0, "gamma": 90.6}}}, "ground_state": {"method": "r²SCAN", "program": "dft", "energy_above_hull_meV_per_atom": 0, "magnetic_order": "antiferromagnetic", "kind_of_order_is_decided_in_this_method": false}, "notes_on_the_results": {"notes": ["The remaining notes are on the crystal's structure and ground state.", "The magnetic order is undecided, since the lowest states are too close to rank with confidence.", "In its magnetic order, a distortion strains the crystal by up to 1.5% and shifts atoms by up to 0.05 Å, which is averaged out in the structure that is given."]}, "run_times": {"this_property": ["The learned potential PET-OMat, first guess at the structure, which DFT may not use (16 atoms): 8 s on 4 vCPUs (AMD EPYC).", "The learned potential PET-OMat, screening and relaxations of candidate slabs, 3 runs (at most 96 atoms): from 37 s (1 face) to 1.7 min (7 faces) on 16 vCPUs, summing to 3.2 min.", "r²SCAN relaxation in a fixed cell, 4 runs (spin-polarised, cell with vacuum): from 30 min (32 atoms, 81 k-points, 5 steps) to 82 min (64 atoms, 30 k-points, 10 steps) on 16 vCPUs, summing to 4.1 h.", "r²SCAN single point, 6 runs (spin-polarised): from 1.8 min (16 atoms, 1,352 k-points) to 64 min (64 atoms, 45 k-points, cell with vacuum) on 16 vCPUs, summing to 2.4 h.", "r²SCAN single point (64 atoms, 63 k-points, spin-polarised, cell with vacuum): 20 min on 32 vCPUs (AMD EPYC).", "r²SCAN relaxation in a fixed cell, with its SCF unconverged, 2 runs (64 atoms, 30 k-points, spin-polarised, cell with vacuum): 1.8 h (4 steps) and 5.4 h (5 steps) on 16 vCPUs (AMD EPYC).", "r²SCAN relaxation in a fixed cell, out of memory (64 atoms, 30 k-points, spin-polarised, cell with vacuum): 5 s on 32 vCPUs (AMD EPYC).", "Together these used 230 vCPU-hours.", "These runs were for 5 cuts of its faces together."]}}